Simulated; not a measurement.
{"formula": "CaMnF4", "space_group": "C2/c", "property": "effective masses", "method": {"name": "r²SCAN+U without spin–orbit coupling or phonons, as the bare bands' conductivity masses, averaged over each edge's carriers at 300 K", "program": "The DFT code and BoltzTraP2 26.3.1"}, "notes": ["A carrier's mass is the harmonic mean over directions.", "The distance to the next band is the least at one k-point, among the states within 0.1 eV of the edge.", "A density-of-states mass is that of one band with both spins which would hold as many carriers.", "The moments are held in their order, which a real crystal may have lost at 300 K. Another order, even of nearly the same energy, can halve or double a heavy mass.", "These masses can depend strongly on the U, and with the same U two codes differed by a quarter in one of our tests. Real carriers in such a crystal may hop as small polarons, which are left out.", "Coordinates of k are in the reciprocal axes of the conventional cell.", "The remaining notes are on the crystal's structure and ground state.", "In our tests on five chlorides and bromides, the gap in r²SCAN with a U was up to 1.5 eV too narrow. We have tested no fluoride, whose gap may be several eV too narrow.", "r²SCAN+U can choose the wrong magnetic order, or give one to a crystal that really has none."], "caution": "Some of these results are doubtful; see the notes after them.", "structure": {"cell": {"a": 7.224, "b": 10.935, "c": 5.306, "beta": 131.58}, "sites": [["Ca", "4e", 0, 0.1327, 0.25], ["Mn", "4e", 0, 0.6009, 0.25], ["F", "8f", 0.1707, 0.2797, 0.663], ["F", "8f", 0.2491, 0.4773, 0.2431]], "relaxed_in": "r²SCAN+U (U = 1.7 eV on Mn)", "starting_structure": "a calculated one from the Alexandria database"}, "values": {"electron_mass_mₑ": 0.56, "electron_masses_by_direction_mₑ": {"at 3° from [10−1]": 0.54, "along b": 0.56, "at 20° from [101]": 0.58}, "electron_density_of_states_mass_mₑ": 0.35, "effective_density_of_conduction_states_at_300_K_per_cm3": 5.2e+18, "conduction_bottom_at": "Γ", "distance_to_the_next_conduction_band_of_its_spin_eV": 2.72, "distance_to_the_conduction_bottom_of_the_other_spin_eV": 0.7, "hole_mass_mₑ": 7.0, "hole_masses_by_direction_mₑ": {"at 2° from [10−1]": 3.5, "along b": 9.8, "at 21° from [101]": 26}, "hole_density_of_states_mass_mₑ": 6.8, "effective_density_of_valence_states_at_300_K_per_cm3": 4.4e+20, "valence_top_at": "near k = (0.8, 0, −0.21)", "distance_to_the_next_valence_band_of_its_spin_eV": 0.04, "distance_to_the_valence_top_of_the_other_spin_eV": 2.66}, "ground_state": {"method": "r²SCAN+U", "program": "dft", "energy_above_hull_meV_per_atom": 12, "magnetic_order": "ferromagnetic", "kind_of_order_is_decided_in_this_method": false}, "notes_on_the_results": {"notes": ["The remaining notes are on the crystal's structure and ground state.", "The magnetic order is undecided, since the lowest states are too close to rank with confidence.", "The gap depends on the order: in r²SCAN+U and on the same k-points, another state, with opposed spins and no net moment, has a gap that is 0.38 eV wider."], "on_the_method": {"known_error": "We have no test on magnets or on bands as narrow as its holes', whose masses depend strongly on the functional and the U, and whose real carriers often hop as small polarons."}}, "run_times": {"this_property": ["r²SCAN+U single point with band energies, 6 runs (12 atoms, 256 k-points, spin-polarised): from 14 s (bands at 1 k-point) to 32 s (bands at 320 k-points) on 16 vCPUs (AMD EPYC), summing to 2.2 min.", "BoltzTraP2, band interpolation and Boltzmann transport (12 atoms, 4 bands, 585 irreducible k-points): 10 s on 4 vCPUs (AMD EPYC).", "Together these used 36 vCPU-minutes."]}}